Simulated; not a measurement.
{"formula": "Rb4Au6S5", "space_group": "P-62c", "property": "electric field gradients and quadrupole couplings", "method": {"name": "r²SCAN+rVV10", "program": "dft", "known_error": "These runs use's own PAW data, which differ from the ground state's."}, "notes": ["The gradients are for atoms at rest. Vzz is the tensor's principal value of largest size. A coupling is the size of eQVzz/h, for the isotope's tabulated quadrupole moment Q (Stone, IAEA, INDC(NDS)-0833, 2021). A site's number counts its element's sites in the structure's order.", "Spin–orbit coupling is left out, which can move the gradients at and beside Au. In our tests it moved some heavy elements' by next to nothing, and Bi's in Bi₂Se₃ by over half.", "The remaining notes are on the crystal's structure and ground state.", "The gap in r²SCAN+rVV10 is typically 20 to 30% too narrow, by our tests.", "With spin–orbit coupling a gap in r²SCAN+rVV10 is usually too narrow, so it needn't be nearer the real one than the gap without."], "caution": "The crystal's structure or ground state is in some doubt; see the notes after the results.", "structure": {"cell": {"a": 9.891, "c": 9.851}, "sites": [["Rb", "2a", 0, 0, 0], ["Rb", "6h", 0.0676, 0.4199, 0.25], ["Au", "12i", 0.1659, 0.7148, 0.5874], ["S", "4f", "1/3", "2/3", 0.0435], ["S", "6h", 0.2615, 0.2301, 0.25]], "relaxed_in": "r²SCAN+rVV10", "starting_structure": "a measured one from the Crystallography Open Database"}, "values": {"sites": {"Rb1": {"Vzz_1e21_V_per_m2": -3.11, "asymmetry": 0.0, "isotope": "87Rb", "quadrupole_coupling_size_MHz": 10.0, "highest_NQR_line_MHz": 5.02}, "Rb2": {"Vzz_1e21_V_per_m2": 4.0, "asymmetry": 0.27, "isotope": "87Rb", "quadrupole_coupling_size_MHz": 12.9, "highest_NQR_line_MHz": 6.53}, "Au": {"Vzz_1e21_V_per_m2": -51.1, "asymmetry": 0.21, "Vzz_axis": "towards a neighbouring S", "isotope": "197Au", "quadrupole_coupling_size_MHz": 676, "highest_NQR_line_MHz": 341}, "S1": {"Vzz_1e21_V_per_m2": -4.89, "asymmetry": 0.0, "isotope": "33S", "quadrupole_coupling_size_MHz": 8.21, "highest_NQR_line_MHz": 4.1}, "S2": {"Vzz_1e21_V_per_m2": -11.9, "asymmetry": 0.37, "isotope": "33S", "quadrupole_coupling_size_MHz": 20.0, "highest_NQR_line_MHz": 10.2}}}, "ground_state": {"method": "r²SCAN+rVV10", "program": "dft", "energy_above_hull_meV_per_atom": 0, "magnetic_order": "none"}, "notes_on_the_results": {"notes": ["By Löwdin's projections in the DFT code, Au's d orbitals hold 9.70 electrons, and dxy + dx²−y² − (dxz + dyz)/2 − dz² is +0.25, with z along the axis of Vzz. These counts move charge from anions to cations, so they compare only between sites with like neighbours, and to about 0.03 electron. A positive imbalance makes Vzz more positive, but uneven p orbitals, which aren't counted, often outweigh it.", "The gradient at Au is less sure than the known error says. Those of linear gold(I) were 11 to 38% too small, and those of square-planar gold(III) up to 1.9 mm/s off, most of all where the measured one is near zero.", "The remaining notes are on the crystal's structure and ground state.", "Learned potentials relaxed some other structures of this formula and put them higher, and DFT didn't calculate them, so one may still be lower.", "The ground state's band edges weren't searched for again with spin–orbit coupling, so its gap with that may be too wide."]}, "run_times": {"this_property": ["r²SCAN+rVV10 single point with electric field gradients (30 atoms, 4×4×4 k-mesh): 2.0 min on 4 vCPUs (Intel Xeon).", "r²SCAN+rVV10 single point (30 atoms, 4×4×4 k-mesh): 42 s on 16 vCPUs (AMD EPYC).", "Together these used 19 vCPU-minutes."]}}